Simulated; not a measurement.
{"formula": "ErPdTl", "space_group": "P-62m", "property": "orbital make-up of the electronic states", "method": {"name": "r²SCAN, with Löwdin's projections of the states", "program": "our DFT code", "known_error": "In our tests on 61 crystals, our DFT code and VASP agreed within 0.05 eV on a centre and 1 point on a share nine times in ten, but another choice of orbitals often changes a share by 10 to 60% of itself, and typically moves a centre by 0.1 eV, or by 0.3 for an early metal's d and 0.7 for a metal's p."}, "notes": ["Our DFT code projects the states on free atoms' orbitals, made orthogonal by Löwdin's method, and our own script averages over energy, so counts and shares are approximate.", "A shell's centre is the mean energy of the middle 80% of its filled states, over all its element's atoms, and its marks are the means around their 10% and 90% points. Its count includes its share of the bonds, so a formally empty shell has one too.", "Energies are from the Fermi level, and states are counted down to −12 eV, or −17 for Er 5d, Tl 6s and Tl 6p. A shell may have gaps between its marks, so its centre is a mean and needn't be a level. Weight in a distant band can pull a mark far out, and the centre too.", "Densities of states are of both spins, and are converged to about 5%, except beside narrow peaks and in dips. Those at the Fermi level are averaged over about 0.1 eV, so beside a steep edge they take in its tail.", "The rest of the states lies in shells that aren't named, such as most elements' outer s, or in no orbital, as between the atoms. Most metals' empty p shells aren't projected on, so their neighbours' counts and shares take in part of that weight.", "The d shell of Er is wide enough to take in part of the neighbours' states, so its weight in the filled states and at the Fermi level can be too high.", "These states are calculated without spin–orbit coupling, which would split Tl 6p.", "The remaining notes are on the crystal's structure and ground state.", "Er is calculated as trivalent, with its 4f electrons held in the core, so their moment and levels are left out. Its PAW file is pslibrary's, regenerated with an added f projector that was set by agreement with VASP.", "The ground state's values with spin–orbit coupling are our DFT code's without it, plus the changes that VASP finds in r²SCAN, since our DFT code can't add it with our PAW files that hold 4f electrons in the core."], "caution": "The crystal's structure or ground state is in some doubt; see the notes after the results.", "structure": {"cell": {"a": 7.827, "c": 3.647}, "sites": [["Er", "3f", 0.3995, 0, 0], ["Pd", "1a", 0, 0, 0], ["Pd", "2d", "1/3", "2/3", 0.5], ["Tl", "3g", 0.7278, 0, 0.5]], "relaxed_in": "r²SCAN", "starting_structure": "a measured one from the Crystallography Open Database"}, "values": {"filled_shells": {"Er 5d": {"electrons_per_atom": 2.0, "centre_eV": -2.48, "lower_mark_eV": -6.8, "upper_mark_eV": -0.2}, "Pd 4d": {"electrons_per_atom": 9.3, "centre_eV": -3.26, "lower_mark_eV": -4.0, "upper_mark_eV": -2.3}, "Tl 6s": {"electrons_per_atom": 1.3, "centre_eV": -7.09, "lower_mark_eV": -8.6, "upper_mark_eV": -2.5}, "Tl 6p": {"electrons_per_atom": 2.2, "centre_eV": -2.36, "lower_mark_eV": -5.5, "upper_mark_eV": -0.3}}, "states_at_the_fermi_level_per_eV_per_atom": 0.72, "mean_states_per_eV_per_atom_in_ranges_from_the_fermi_level": {"−1.5 to 0 eV": 0.5, "−0.3 to 0 eV": 0.63, "0 to 0.3 eV": 0.52, "0 to 1.5 eV": 0.42}, "shares_at_the_fermi_level_percent": {"Er 5d": 45, "Tl 6p": 35, "Pd 4d": 8, "Tl 6s": 1, "the rest": 10}, "states_at_the_fermi_level_per_eV_per_atom_of_its_element": {"Er 5d": 0.98, "Pd 4d": 0.18, "Tl 6s": 0.032, "Tl 6p": 0.77}}, "ground_state": {"method": "r²SCAN", "program": "our DFT code", "energy_above_hull_meV_per_atom": 0, "magnetic_order_without_4f_moments": "none"}, "notes_on_the_results": {"notes": ["Within 1.5 eV of the Fermi level the density of states, per eV and atom and averaged over about 0.1 eV, is highest (0.78) at −0.05 eV. It stays above half of that from −1.43 to +0.42 eV. Within 1.5 eV of the Fermi level it is lowest (0.23) at +0.85 eV.", "The remaining notes are on the crystal's structure and ground state.", "Learned potentials relaxed some other structures of this formula and put them higher, and DFT didn't calculate them, so one may still be lower."]}, "run_times": {"this_property": ["Our DFT code, r²SCAN single point with density of states (9 atoms, 360 k-points, 1,800-point k-mesh for the density of states): 26 s on 16 vCPUs (AMD EPYC)."]}}